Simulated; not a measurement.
{"formula": "Rb3Gd(PO4)2", "space_group": "P-3m1", "property": "magnetocrystalline anisotropy and orbital moments", "method": {"name": "r²SCAN with spin–orbit coupling, in the projected form, by second variation, and then self-consistently", "program": "dft", "known_error": "On insulators of Gd and Eu in our tests, the results that passed our checks missed the measured anisotropy by up to 0.4 meV for each such atom. r²SCAN has no unique form for spins that can tilt. On 60 random magnets with small cells, in the DFT code but with older PAW data and coarser k-meshes, the spin–orbit part in its multicollinear form, which we trust less, differed from the projected form's by a median of 21%, and had the other sign for 6."}, "notes": ["These values belong to the calculated collinear order, which may well not be the real one, and another order would have others.", "A half-filled f shell has next to no orbital moment, so its own anisotropy is small. In our tests on gadolinium and on compounds of it and of europium, the results that passed our checks missed the measured anisotropy by up to 0.4 meV for each such atom in insulators, in r²SCAN, and by up to 1.8 in metals, in PBEsol.", "The anisotropy is for 0 K, and includes the dipolar energy. We haven't tested the orbital moments against measurements.", "The remaining notes are on the crystal's structure and ground state.", "The gap in r²SCAN is typically 20 to 30% too narrow, by our tests.", "r²SCAN can choose the wrong magnetic order, or give one to a crystal that really has none."], "caution": "Some of these results are doubtful; see the notes after them.", "values": {"anisotropy_constant_MJ_per_m3": -0.021, "anisotropy_energy_meV_per_magnetic_atom": -0.03, "easy_plane_at_right_angles_to": "c", "direction_is_clear_of_the_known_error": false, "spin_magnetisation_T": 0.35, "orbital_moments_μB": {"spins along c": {"Gd": 0.016}, "spins along a": {"Gd": 0.016}}}, "structure": {"cell": {"a": 5.752, "c": 8.078}, "sites": [["Rb", "1a", 0, 0, 0], ["Rb", "2d", "1/3", "2/3", 0.2536], ["Gd", "1b", 0, 0, 0.5], ["P", "2d", "1/3", "2/3", 0.7309], ["O", "2d", "1/3", "2/3", 0.9181], ["O", "6i", 0.1871, 0.8129, 0.6635]], "relaxed_in": "r²SCAN", "starting_structure": "a calculated one, made by putting other elements into a structure from the Materials Project or the Crystallography Open Database and relaxing it with the learned potential PET-OMat"}, "ground_state": {"method": "r²SCAN", "program": "dft", "energy_above_hull_meV_per_atom": 0, "magnetic_order": "ferromagnetic", "kind_of_order_is_decided_in_this_method": false}, "notes_on_the_results": {"notes": ["Spin–orbit coupling is added to the collinear state by second variation, and then self-consistently. In r²SCAN the spin moments within atomic spheres are Gd 6.85 μB. Without spin–orbit coupling, and on a rough k-mesh, the gap is about 4.6 eV. With the coupling, the narrowest in the self-consistent runs is 4.42 eV.", "The spins come out lying in the plane at right angles to c. Along c they cost 0.0299 meV per magnetic atom more, so K = −0.0207 MJ/m³. K is less than semilocal functionals can miss by for half-filled f shells, so which direction is easier isn't settled.", "In meV per magnetic atom, the energy along a less that along c is made of +0.014 from spin–orbit coupling in second variation, −0.001 from making it self-consistent and −0.043 from the dipolar fields between the atoms (without a sample's shape). Half the change in each element's spin–orbit energy is Rb +0.001, Gd +0.006, P −0.001, O −0.002. That splits what two elements cause together equally between them, and would add up to the first part if second order were exact. Here the shares add up to +0.004, which is far from it, so they are at best a rough guide to which element causes the anisotropy.", "Orbital moments are means over a site's atoms, projected on orthogonalised (Löwdin) atomic orbitals, in second variation, and positive where parallel to the atom's spin.", "The anisotropy field 2|K|/M would be 0.148 T, but no field, magnetic hardness or energy product is given as a value, since K's sign isn't settled.", "The dipolar part is summed over the spin density of the run without spin–orbit coupling. It leaves out each atom's field on itself, taking an atom to be all the points that lie nearest to it.", "In its projected form, r²SCAN sees the spin density only along the direction that is being tested, so a tilt of the spins away from that direction has no exchange field.", "The finest k-mesh has 384 points, with a smearing of 0.05 eV. The directions are compared by their free energies at that smearing. The PAW data and the cutoff, of 594 eV, are the defaults of the DFT code.", "The remaining notes are on the crystal's structure and ground state.", "The magnetic order is undecided, since the lowest states are too close to rank with confidence."]}, "run_times": {"this_property": ["r²SCAN single point (14 atoms, 48 k-points, spin-polarised): 9 s on 8 vCPUs (Intel Xeon).", "NumPy and SciPy, dipolar sum over the spin density: 8 s on 8 vCPUs (Intel Xeon).", "r²SCAN single point with force-theorem magnetic anisotropy, continued from the converged state (14 atoms, 48 k-points, 384-point k-mesh for the non-self-consistent bands, spin-polarised): 55 s on 8 vCPUs (Intel Xeon).", "r²SCAN+SOC single point, 2 runs (14 atoms, 384 k-points, non-collinear): 92 s to 3.6 min each on 8 vCPUs (Intel Xeon).", "Together these used 51 vCPU-minutes."]}}